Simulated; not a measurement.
{"formula": "Ca3GeO", "space_group": "Pm-3m", "property": "vacancy", "of": {"defect": "O vacancy", "charge": 0}, "method": {"name": "r²SCAN supercell, relaxed in a fixed cell", "program": "dft", "known_error": "In 25 pure metals the vacancy's energy was 0.3 eV from the measured one on average and up to 1.1 eV off, and O's in twelve oxides 0.8 eV and up to 1.9; no alloy or metallic compound was checked, and of magnetic compounds only two oxides, whose O vacancies were 0.3 and 0.9 eV too high."}, "notes": ["It is in a supercell of 60 atoms that repeats every 11.5 Å.", "In the compound the chemical potential of O is at most its element's, and wherever it is lower, the vacancy costs less by as much.", "Only the neutral defect was calculated, though in a crystal with a gap a charged one may cost less.", "The remaining notes are on the crystal's structure and ground state.", "A measured crystal that otherwise matches it is reported with a distortion to a lower symmetry, which the calculated one lacks."], "caution": "Some of these results are doubtful; see the notes after them.", "structure": {"cell": {"a": 4.704}, "sites": [["Ca", "3c", 0, 0.5, 0.5], ["Ge", "1a", 0, 0, 0], ["O", "1b", 0.5, 0.5, 0.5]], "relaxed_in": "r²SCAN", "starting_structure": "a calculated one from the Materials Project"}, "values": {"formation_energy_with_its_atom_put_in_its_element_eV": 7.38, "the_same_with_no_atom_moved_eV": 7.46, "element_as": "O₂ molecules", "change_of_net_moment_muB": 0.0}, "ground_state": {"method": "r²SCAN", "program": "dft", "energy_above_hull_meV_per_atom": 0, "magnetic_order": "none"}, "notes_on_the_results": {"notes": ["Relaxing moves the nearest atoms: 6 Ca by 0.05 Å outwards on average.", "The crystal's gap in r²SCAN is 0.24 eV, and the vacancy leaves no level deep in it, and no free electrons or holes. Its filled levels lie in the valence band or near it, so any electrons that it frees have gone there.", "A learned potential (PET-OMat) gave DFT its first guess. It finds the crystal itself ready to distort, which may be its own error, so it didn't look for other minima, and one may be lower.", "The remaining notes are on the crystal's structure and ground state.", "In r²SCAN, a gap as narrow as this crystal's is often half the real one, or less."]}, "run_times": {"this_property": ["The learned potential PET-OMat, relaxations of a supercell with a vacancy (59 atoms, 1 defect position): 22 s on 16 vCPUs (Intel Xeon).", "r²SCAN relaxation in a fixed cell, 2 runs (8 k-points): 49 s (59 atoms, 3 steps) and 59 s (60 atoms, 5 steps) on 16 vCPUs (AMD EPYC).", "r²SCAN single point, 4 runs (59 atoms): from 14 s (8 k-points) to 2.1 min (8 k-points, spin-polarised) on 16 vCPUs, summing to 5.7 min.", "r²SCAN single point, 2 runs (5 atoms): 4 s (432 k-points) and 4 s (96 k-points) on 4 vCPUs (Intel Xeon).", "Together these used 2.1 vCPU-hours.", "Its runs, timed or not, include those on the perfect crystal, but not any shared ones behind its element's energy."]}}